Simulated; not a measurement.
{"formula": "Cu(O2)F3", "space_group": "P2/m", "property": "magnetic ground state among collinear orders", "method": {"name": "r²SCAN+rVV10", "program": "dft", "known_error": "On insulators without a U in our tests, it told rightly whether a magnet has a net moment or is an antiferromagnet in 124 of 135, missed measured ordered moments by 0.4 μB on average, and gave an order to 9 of 22 that really have none. Its competing phases and elements may have used one too. Put on one zero, their energies agreed within 0.13 meV per atom in nine of ten, but about one magnetic run in fifty ended in another state."}, "notes": ["The moments are spins alone, and a site's is that within a sphere whose radius is about 0.4 of its atom's shortest bond.", "Without a U, the gap in r²SCAN+rVV10 of a compound with moments on an open d shell can be several times too narrow."], "caution": "Some of these results are doubtful; see the notes after them.", "structure": {"cell": {"a": 3.765, "b": 2.898, "c": 6.65, "beta": 96.1}, "sites": [["Cu", "1a", 0, 0, 0], ["O", "2m", 0.3454, 0, 0.5116], ["F", "1d", 0.5, 0, 0], ["F", "2n", 0.0374, 0.5, 0.1875]], "relaxed_in": "r²SCAN+rVV10", "starting_structure": "a calculated one from the Alexandria database"}, "values": {"magnetic_order": "antiferromagnetic", "kind_of_order_is_decided_in_this_method": true, "net_moment_μB_per_formula_unit": 0.0, "site_moments_μB": {"Cu": [1.09, -1.09], "O": [0.51, -0.51]}, "list_of_orders": [{"order": "the ground state's order (spins opposed in all of the Cu–Cu pairs at 2.90 Å, all at 3.76 Å and all at 6.65 Å)", "energy_meV_per_magnetic_atom": -92}, {"order": "spins opposed in half of the Cu–Cu pairs at 2.90 Å, all at 3.76 Å and all at 6.65 Å", "energy_meV_per_magnetic_atom": -64}, {"order": "spins opposed in none of the Cu–Cu pairs at 2.90 Å, all at 3.76 Å and all at 6.65 Å", "energy_meV_per_magnetic_atom": -43}, {"order": "parallel spins", "energy_meV_per_magnetic_atom": 0}]}, "ground_state": {"method": "r²SCAN+rVV10", "program": "dft", "energy_above_hull_meV_per_atom": 26}, "notes_on_the_results": {"notes": ["By their coarse meshes of k-points, the list's energies can be several meV off.", "The crystal's relaxation began in space group P-1 with 6 atoms in the primitive cell, and ended within 0.03 Å of the higher symmetry of space group P2/m.", "Spins are opposed in all of the Cu–Cu pairs at 2.90 Å and in all at 3.76 Å. The spins form alternating (1 1 −1) layers, 2.2 Å apart. The pairs that F bridges at over 140° are Cu–F–Cu at 3.76 Å (180°), all opposed.", "This is the lowest state found from 22 collinear starts. The list's distances and energies, per Cu, are from rougher runs with fewer k-points, on one structure close to the final one. With the two compared states relaxed and with the full k-points, this state lies 19.1 meV per Cu below parallel spins. The list leaves out further states, from +910 up."]}}